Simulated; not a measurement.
{"formula": "SrWON2", "space_group": "P1", "property": "point defect", "of": {"defect": "S on N's site", "site": ["N", "1a", 0.2609, 0.7146, 0.7431]}, "method": {"name": "r²SCAN supercell at one k-point, searched from several starting structures in PBEsol, corrected for its size, and set against HSE06's band edges", "program": "VASP 6.6.1, with our DFT code for the band edges and the permittivity, and pydefect 0.10.1 for the correction"}, "notes": ["Only the nearest neighbours are listed, so longer bonds may be left out."], "caution": "Some of these results are doubtful; see the notes after them.", "values": {"host_band_gap_eV": 1.41, "stable_charges": [1, -1], "further_charges_may_be_stable": true, "transition_levels": [{"charges": "+1/-1", "above_valence_band_eV": 1.21, "below_conduction_band_eV": 0.2}], "formation_energy_with_fermi_level_at_valence_band_top_eV": {"+1": 1.63, "0": 2.89, "-1": 4.04}, "formation_energy_with_fermi_level_in_mid_gap_eV": 2.33, "growth_for_these_energies": {"chemical_potentials_from_elements_at_0_K_eV": {"S": -2.49, "N": -0.53}, "in_equilibrium_with": ["solid W₂N₃ from the Materials Project", "solid Sr₃W₂N₆ (structure by analogy)", "solid Sr₂W₂O₃N₃ from our own calculations", "solid SrS from the Materials Project"]}, "capture_of_a_carrier": {"charge_before": -1, "captures": "hole", "zero_phonon_line_eV": 1.14, "relaxation_energy_eV": 0.2, "mean_phonon_energy_meV": 58, "huang_rhys_factor": 3.5, "classical_barrier_to_nonradiative_capture_eV": 1.09, "emission_peak_if_radiative_eV": 0.94, "emission_width_at_300_K_eV": 0.28}}, "structure": {"cell": {"a": 5.613, "b": 5.664, "c": 9.802, "alpha": 74.53, "beta": 73.71, "gamma": 60.72}, "sites": [["Sr", "1a", 0, 0, 0], ["Sr", "1a", 0.2345, 0.2729, 0.2445], ["Sr", "1a", 0.4874, 0.5349, 0.4836], ["Sr", "1a", 0.7432, 0.7678, 0.7451], ["W", "1a", 0.1028, 0.1576, 0.6115], ["W", "1a", 0.386, 0.3946, 0.8575], ["W", "1a", 0.6352, 0.6164, 0.1075], ["W", "1a", 0.8409, 0.9211, 0.3731], ["O", "1a", 0.2469, 0.7507, 0.2658], ["O", "1a", 0.2693, 0.1867, 0.7797], ["O", "1a", 0.4949, 0.0039, 0.036], ["O", "1a", 0.773, 0.7159, 0.2675], ["N", "1a", 0.0091, 0.5044, 0.5214], ["N", "1a", 0.2609, 0.7146, 0.7431], ["N", "1a", 0.4762, 0.5272, 0.0013], ["N", "1a", 0.5114, 1.0057, 0.5053], ["N", "1a", 0.7396, 0.2472, 0.2466], ["N", "1a", 0.7596, 0.2258, 0.7665], ["N", "1a", 0.9836, 0.507, 1.0007], ["N", "1a", 0.9972, 0.029, 0.4967]], "relaxed_in": "r²SCAN", "starting_structure": "a calculated one from the Open Quantum Materials Database"}, "ground_state": {"method": "r²SCAN", "program": "our DFT code", "energy_above_hull_meV_per_atom": 0, "magnetic_order": "none"}, "notes_on_the_results": {"notes": ["Charges from +1 to −1 were calculated, in a supercell of 60 atoms whose images lie 9.7 Å apart. There, at one mean-value k-point, away from Γ, VASP relaxed twelve defect structures with PBEsol, and then, with r²SCAN, the best at each charge that the defect held. A relaxation stops, often at its first step in the second functional, once it is predicted to gain under 4 meV more in the first or 8 meV in the second, and that gain is counted. One that runs out of steps may have up to 50 meV left. The size correction (after Kumagai and Oba) uses a static permittivity of 26 to 74 by axis. Of three sites it is on the one that is lowest at a charge of +1, by 0.44 and 0.68 eV in PBEsol. Its other charges were started only there, and on another site its levels may differ. Of the eight sites that N has, only three were calculated.", "Aligned by the mean electrostatic potential, HSE06's valence-band top lies 0.45 eV below r²SCAN's, and its conduction-band bottom 0.13 eV above r²SCAN's, whose gap is 0.82 eV with the supercell's settings. These values leave out spin–orbit coupling, which narrows the ground state's gap by 0.02 eV. Unless it is said below, a deep level stays put while those edges move, so its depth changes by that edge's shift.", "The level (+1/−1) takes more than one electron at once, but there the charge 0 lies 0.06 eV higher, so near that a negative U isn't shown.", "At a charge of +1, it has 2 W at 2.28 to 2.44 Å and 4 Sr at 2.81 to 3.00 Å, where N had 2 W at 1.77 to 2.34 Å and 4 Sr at 2.72 to 2.98 Å. At a charge of −1, it has 2 W at 2.31 to 2.45 Å and 4 Sr at 2.76 to 3.10 Å, where N had 2 W at 1.77 to 2.34 Å and 4 Sr at 2.72 to 2.98 Å.", "By these energies the crystal can't form from N₂ and O₂ at 1000 K and 1 bar (−1.03 eV for N and −1.10 eV for O), so the growth that needs the least of those gases is taken, whether or not it is the best.", "At a charge of −1 the defect can capture a hole from the valence-band top, which frees 1.14 eV. The atoms then move, by 1.2 amu^½ Å in mass-weighted distance, and give 0.20 eV to phonons, so the emission peaks at 0.94 eV. Of that relaxation, 0.11 eV is the correction for the cell's size, mostly for the ions' polarisation beyond it. The motion and its forces are only those within the cell. By the forces that set off that motion, the phonons' mean energy is 58 meV, and so the Huang–Rhys factor is 3.5. That makes the band 0.26 eV wide at half its height in the cold, and 0.28 eV at 300 K. The two states' parabolas cross 1.1 eV up, which is the classical barrier to capture without light. Any error in HSE06's gap passes into these energies. This capture is at the level (0/−1), 1.14 eV above the valence-band top and 0.26 eV below the conduction-band bottom. That isn't among the levels above, since the state at a charge of 0 misses being stable by 0.06 eV where it comes nearest. In that state, with one unpaired electron and 65% of the atoms' spin on seven W, it has 2 W at 2.31 to 2.44 Å and 4 Sr at 2.77 to 3.07 Å, where N had 2 W at 1.77 to 2.34 Å and 4 Sr at 2.72 to 2.98 Å. Stiff modes rule the phonons' mean energy, so the Huang–Rhys factor is a lower bound. In our tests in GaN, this method's emission peaks were 0.15 to 0.9 eV too low.", "The remaining notes are on the crystal's structure and ground state.", "At its size, the gap in r²SCAN is typically 20 to 40% too narrow, by our tests, and can be under half the real one."], "on_the_method": {"known_error": "Twenty donors' levels were 0.15 eV from measured ones on average, but the seven deeper than 0.1 eV were 0.4 off and the worst 1.4; formation energies were 0.5 eV off for Schottky and Frenkel pairs, nearly all in halides, and a like calculation of neutral oxygen vacancies was 0.8 eV off."}}, "run_times": {"this_property": ["Our DFT code, r²SCAN single point (20 atoms, 32 k-points): 16 s on 4 vCPUs (AMD EPYC).", "Our DFT code, HSE06 single point with band energies (20 atoms, 75 k-points, bands at 1 k-point): 3.2 min on 32 vCPUs (AMD EPYC).", "Our DFT code, r²SCAN single point with band energies (20 atoms, 75 k-points, bands at 4 k-points): 12 s on 16 vCPUs (AMD EPYC).", "Our DFT code, r²SCAN DFPT Γ-point phonons, permittivity and Born charges with their ground state (20 atoms, 108 k-points, further k-points of its own for the field's response): 4.7 min on 16 vCPUs (AMD EPYC).", "pydefect, finite-size charge corrections, 13 runs: 2 to 3 s each on 4 vCPUs (Intel Xeon), summing to 30 s.", "Its runs, timed or not, include those on the perfect crystal, and any on an element, but not those behind its hull of competing phases."]}}